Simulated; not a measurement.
{"formula": "MoSi2", "space_group": "P6_222", "property": "point defect", "of": {"defect": "Mo vacancy"}, "method": {"name": "HSE06 supercell at one k-point, with the atoms relaxed from where r²SCAN left them after a search in PBEsol, and corrected for its size, with r²SCAN's changes of energy in a larger supercell of 162 atoms", "program": "VASP 6.6.1, with our DFT code for the band gap and the permittivities, and pydefect 0.10.1 for the correction", "known_error": "This sort of defect wasn't checked systematically, but donors' levels deeper than 0.1 eV were 0.3 eV from measured ones on average, and anion vacancies' 0.5 eV; those tests had no larger supercell and no relaxation in the hybrid."}, "notes": ["Charges from +2 to −4 were calculated, in a supercell of 72 atoms whose images lie 10.3 Å apart. There, at one mean-value k-point, away from Γ, VASP relaxed 14 defect structures with PBEsol, and then, with r²SCAN, the best at each charge that the defect held. A relaxation stops, often at its first step in the second functional, once it is predicted to gain under 4 meV more in the first or 8 meV in the second, and that gain is counted. One that runs out of steps may have up to 50 meV left. The size correction (after Kumagai and Oba) uses a static permittivity of 47 to 55 by axis.", "The remaining notes are on the crystal's structure and ground state.", "A real form can lie above another if it is made at high pressure or temperature. DFT can also misrank two forms, as r²SCAN puts rutile above anatase, and hcp Co above bcc.", "In an intermetallic compound, boride, carbide or silicide of a transition metal, the gap in r²SCAN can be too wide as well as too narrow."], "caution": "Some of these results are doubtful; see the notes after them.", "structure": {"cell": {"a": 4.584, "c": 6.576}, "sites": [["Mo", "3c", 0.5, 0, 0], ["Si", "6i", 0.1639, 0.3278, 0]], "relaxed_in": "r²SCAN", "starting_structure": "a calculated one from the Materials Project"}, "values": {"host_band_gap_eV": 0.54, "stable_charges": null, "transition_levels": [{"charges": "0/-2", "above_valence_band_eV": null, "below_conduction_band_eV": null}, {"charges": "-2/-4", "above_valence_band_eV": null, "below_conduction_band_eV": null}]}, "ground_state": {"method": "r²SCAN", "program": "our DFT code", "energy_above_hull_meV_per_atom": 30, "magnetic_order": "none"}, "notes_on_the_results": {"notes": ["VASP then relaxed the perfect cell and four of the defect's structures in HSE06, on the same lattice. The perfect cell's atoms hardly moved. The valence-band top is the perfect cell's highest level, moved by r²SCAN's step from its k-point to the true top, and the gap of 0.5 eV is HSE06's by our DFT code.", "With r²SCAN, VASP also relaxed the states that are stable or nearly so in a larger supercell, of 162 atoms whose images lie 13.2 Å apart, and corrected them likewise. That changed their energies by +0.07 eV at 0, +0.08 eV at −2 and −0.21 eV at −4. HSE06 wasn't run in that cell, and its energies at those charges are given the same changes.", "As the Fermi level rises through the gap, the defect's charge seems to go from 0 to −2, then −4. (0/−2) isn't settled: at a charge of −1, its hole might trap itself in so polar a crystal, and no distortion that would trap it was calculated. The charge of 0 may not be stable at all, since the state at a charge of −1 may lie lower. (−2/−4) isn't settled: at a charge of −3, its hole might trap itself in so polar a crystal, and no distortion that would trap it was calculated. Whatever that state's energy, the charges −2 and −4 cross 0.25 eV above the valence-band top and 0.29 eV below the conduction-band bottom. The charge of −2 may not be stable at all, since the state at a charge of −3 may lie lower. No positive state was found to be stable in the gap.", "Counting from the valence-band top, the study from r²SCAN's energies, in the same gap, has (0/−1) not settled; (−1/−2) not settled; (−2/−4) unsettled at 0.07 eV. Not all of that study's levels are settled.", "At a charge of 0, its 10 nearest Si (at first 2.57 to 2.67 Å away) move about 0.05 Å inwards. At a charge of −2, its 10 nearest Si (at first 2.57 to 2.67 Å away) move about 0.1 Å inwards. At a charge of −4, its 10 nearest Si (at first 2.57 to 2.67 Å away) move about 0.15 Å inwards.", "The defect's own relaxation in HSE06 gained 0.02 eV at 0, 0.02 eV at −2 and 0.01 eV at −4. At a charge of 0 a carrier has a wide orbital, which in so small a cell gains up to 0.14 eV too much by exchange with itself, so it may be bound that much less.", "These further numbers aren't settled. A state at a charge of −3 isn't counted, since a carrier is held only weakly or loosely, and a distortion that wasn't calculated might trap it. If it is counted, then by HSE06's own states, at 0, −2, −3 and −4, (0/−2) lies 0.12 eV above the valence-band top, the metastable (−3/−4) lies 0.22 eV above the valence-band top and the uncounted state at a charge of −3 misses being stable by 0.03 eV. The energy of so spread a hole depends on the cell. At its one k-point, the perfect crystal's highest filled level lies 0.34 eV below the valence-band top, and the hole gains up to 0.14 eV by exchange with itself.", "The remaining notes are on the crystal's structure and ground state.", "The crystal lies 30 meV per atom above another structure of this formula, a measured one (COD 1010282) in space group I4/mmm."]}, "run_times": {"this_property": ["Our DFT code, r²SCAN single point (9 atoms, 100 k-points): 3 s on 4 vCPUs (Intel Xeon 6975P-C).", "Our DFT code, HSE06 single point with band energies (9 atoms, 144 k-points, bands at 1 k-point): 24 s on 16 vCPUs (AMD EPYC).", "Our DFT code, r²SCAN single point with band energies (9 atoms, 245 k-points, bands at 4 k-points): 6 s on 4 vCPUs (AMD EPYC).", "Our DFT code, r²SCAN DFPT Γ-point phonons, permittivity and Born charges with their ground state (9 atoms, 384 k-points, 1,152-point k-mesh for the density and further k-points of its own for the field's response): 2.8 min on 4 vCPUs (Intel Xeon Platinum 8488C).", "pydefect, finite-size charge corrections, 20 runs: 2 to 3 s each on 4 vCPUs (AMD EPYC), summing to 47 s.", "Its runs, timed or not, include those on the perfect crystal, and the semilocal search for the defect's structures."]}}